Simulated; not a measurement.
{"formula": "LiNbO2", "space_group": "R3m", "property": "point defect", "of": {"defect": "interstitial H"}, "method": {"name": "DD-RSH-CAM supercell at one k-point, with the atoms held where r²SCAN left them after a search in PBEsol, and corrected for its size", "program": "VASP 6.6.1, with our DFT code for the band gap and the permittivities, and pydefect 0.10.1 for the correction"}, "notes": ["Charges from +1 to −1 were calculated, in a supercell of 80 atoms whose images lie 9.9 Å apart. There, at one mean-value k-point, away from Γ, VASP relaxed 14 defect structures with PBEsol, and then, with r²SCAN, the best at each charge that the defect held. A relaxation stops, often at its first step in the second functional, once it is predicted to gain under 4 meV more in the first or 8 meV in the second, and that gain is counted. One that runs out of steps may have up to 50 meV left. The size correction (after Kumagai and Oba) uses a static permittivity of 8.3 to 18.1 by axis.", "VASP then ran DD-RSH-CAM on three of the defect's structures and on the perfect cell, with the atoms held. Those are the states that were stable in r²SCAN or might become so, and the hybrid hasn't tested any other charge. The valence-band top is the perfect cell's highest level, moved by r²SCAN's step from its k-point to the true top, and the gap of 2.6 eV is DD-RSH-CAM's by our DFT code. DD-RSH-CAM's share of exact exchange falls from 100% at short range to 12% at long range, which is the inverse of the crystal's electronic permittivity, and is half way between at 0.3 Å. Where a band edge is made of d levels whose shell isn't full, DD-RSH-CAM's gap can be far too wide: by 1 to 3 eV in the monoxides from MnO to NiO (Liu et al., 2020, J. Phys.: Condens. Matter 32, 015502). In our tests it is 0.7 eV too wide in TiO₂, whose shell is empty, and in LiCoO₂, whose cobalt has no moment, it is 6.5 eV where HSE06 gives 4.2.", "Only its likeliest places were calculated, so a lower one may have been missed. Only the nearest neighbours are listed, so longer bonds may be left out.", "The remaining notes are on the crystal's structure and ground state.", "The gap in r²SCAN is typically 20 to 30% too narrow, by our tests."], "caution": "Some of these results are doubtful; see the notes after them.", "structure": {"cell": {"a": 2.896, "c": 15.904}, "sites": [["Li", "3a", 0, 0, 0], ["Nb", "3a", 0, 0, 0.1717], ["O", "3a", 0, 0, 0.4216], ["O", "3a", 0, 0, 0.5889]], "relaxed_in": "r²SCAN", "starting_structure": "a calculated one from the Alexandria database"}, "values": {"host_band_gap_eV": 2.64, "stable_charges": [1, 0, -1], "transition_levels": [{"charges": "+1/0", "above_valence_band_eV": 1.89, "below_conduction_band_eV": 0.75}, {"charges": "0/-1", "above_valence_band_eV": 2.01, "below_conduction_band_eV": 0.63}]}, "ground_state": {"method": "r²SCAN", "program": "our DFT code", "energy_above_hull_meV_per_atom": 26, "magnetic_order": "none"}, "notes_on_the_results": {"notes": ["As the Fermi level rises through the gap, the defect's charge goes from +1 to 0, then −1. (+1/0) lies 1.89 eV above the valence-band top and 0.75 eV below the conduction-band bottom. (0/−1) lies 2.01 eV above the valence-band top and 0.63 eV below the conduction-band bottom.", "Counting from the valence-band top, the study from r²SCAN's energies, in HSE06's gap of 2.4 eV, has (+1/0) at 1.53 eV; (0/−1) at 2.04 eV. That puts (+1/0) 0.92 eV and (0/−1) 0.41 eV below HSE06's conduction-band bottom.", "At a charge of +1, it has 3 Nb at 1.75 Å. At a charge of 0, with one unpaired electron and 43% of the atoms' spin on one Nb, it has 3 Nb at 1.75 Å. At a charge of −1, it has 2 Nb at 1.84 to 1.95 Å, 3 O at 1.87 to 2.01 Å and 2 Li at 2.17 to 2.21 Å.", "The charge 0 is stable by only 0.06 eV, which is within this method's error, so it may not be stable at all.", "The remaining notes are on the crystal's structure and ground state.", "The crystal lies 26 meV per atom above another structure of this formula, a measured one (COD 1008671) in space group P6_3/mmc."], "on_the_method": {"known_error": "This sort of defect wasn't checked systematically, but donors' levels deeper than 0.1 eV were 0.4 eV from measured ones on average, and anion vacancies' 0.2 eV."}}, "run_times": {"this_property": ["Our DFT code, r²SCAN DFPT permittivity and Born charges with their ground state (4 atoms, 400 k-points, further k-points of its own for the field's response): 17 s on 4 vCPUs (AMD EPYC).", "Our DFT code, RPA@r²SCAN dielectric matrix at one q-point with its ground state (4 atoms, 16 k-points, 346 empty bands, 150 eV screening cutoff): 3 s on 4 vCPUs (AMD EPYC).", "Our DFT code, DD-RSH-CAM single point (4 atoms, 256 k-points): 8 s on 16 vCPUs (AMD EPYC).", "Our DFT code, DD-RSH-CAM's screened stand-in single point with band energies (4 atoms, 256 k-points, bands at 2 k-points): 11 s on 16 vCPUs (AMD EPYC).", "Our DFT code, r²SCAN single point (4 atoms, 256 k-points): 6 s on 4 vCPUs (AMD EPYC).", "Our DFT code, HSE06 single point with band energies (4 atoms, 256 k-points, bands at 2 k-points): 16 s on 16 vCPUs (AMD EPYC).", "Our DFT code, r²SCAN single point with band energies (4 atoms, 500 k-points, bands at 4 k-points): 5 s on 4 vCPUs (AMD EPYC).", "Our DFT code, r²SCAN DFPT Γ-point phonons, permittivity and Born charges with their ground state (4 atoms, 400 k-points, further k-points of its own for the field's response): 21 s on 4 vCPUs (AMD EPYC).", "pydefect, finite-size charge corrections, 16 runs: 2 to 3 s each on 4 vCPUs (AMD EPYC), summing to 34 s.", "Its runs, timed or not, include those on the perfect crystal, and the semilocal search for the defect's structures."]}}